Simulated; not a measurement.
{"formula": "KMnF4", "space_group": "P2_1/c", "property": "electronic permittivity and Born charges", "method": {"name": "HSE06 perturbation theory, with the ions held, on the structure from r²SCAN+U (U = 1.7 eV on Mn), in its magnetic order", "program": "dft", "known_error": "In our tests of HSE06 on 15 magnetic insulators, beside four in which it gave no value or didn't finish, the electronic permittivity was typically 6% from the measured one, and no crystal's mean error was much over 10%, except in two compounds of Eu, whose values were 20 and 51% too high."}, "notes": ["The indices and the reflectance, at normal incidence, hold well below the gap and above the vibrations, and the polarisability is by Clausius and Mossotti's relation. A single permittivity is a mean over directions, and the single index and the reflectance follow from the mean electronic permittivity. The principal indices are listed lowest first, and the birefringence is their spread.", "Tensors have x along a and y in the plane of a and b, and a Born tensor is that of the atom at its site's listed position, with a row for each direction of the field. An element's sites are numbered in the structure's order.", "The structure's stability wasn't tested in HSE06.", "The remaining notes are on the crystal's structure and ground state.", "In our tests on five chlorides and bromides, the gap in r²SCAN with a U was up to 1.5 eV too narrow. We have tested no fluoride, whose gap may be several eV too narrow.", "r²SCAN+U can choose the wrong magnetic order, or give one to a crystal that really has none."], "caution": "The crystal's structure or ground state is in some doubt; see the notes after the results.", "structure": {"cell": {"a": 5.753, "b": 7.673, "c": 7.731, "beta": 90.62}, "sites": [["K", "4e", 0.4867, 0.1932, 0.2466], ["Mn", "2a", 0, 0, 0], ["Mn", "2c", 0, 0, 0.5], ["F", "4e", 0.0978, 0.5205, 0.2332], ["F", "4e", 0.1214, 0.2305, 0.0018], ["F", "4e", 0.2907, 0.5624, 0.9338], ["F", "4e", 0.2896, 0.5785, 0.5555]], "relaxed_in": "r²SCAN+U (U = 1.7 eV on Mn)", "starting_structure": "a measured one from the Crystallography Open Database"}, "values": {"electronic_permittivity": 2.25, "refractive_index": 1.5, "principal_refractive_indices": [1.493, 1.498, 1.512], "birefringence": 0.018, "reflectance_below_the_gap": 0.04, "electronic_polarisability_Å3_per_formula_unit": 6.0, "electronic_permittivity_tensor": [[2.27, 0, 0.02], [0, 2.23, 0], [0.02, 0, 2.26]], "born_charges_e": [{"site": "K", "mean": 1.24, "tensor": [[1.36, 0.16, 0], [0.04, 1.16, 0.04], [0.03, -0.03, 1.19]]}, {"site": "Mn1", "mean": 3.1, "tensor": [[3.06, -0.02, 0.21], [0.15, 3.24, -0.05], [0.06, -0.02, 2.99]]}, {"site": "Mn2", "mean": 3.1, "tensor": [[3.03, -0.22, -0.1], [-0.06, 2.95, 0.01], [0.08, -0.02, 3.31]]}, {"site": "F1", "mean": -1.12, "tensor": [[-0.67, -0.01, -0.11], [0, -0.68, -0.04], [-0.17, -0.06, -2.03]]}, {"site": "F2", "mean": -1.13, "tensor": [[-0.73, -0.16, -0.01], [-0.22, -1.93, 0], [0.01, -0.01, -0.71]]}, {"site": "F3", "mean": -1.04, "tensor": [[-1.51, -0.2, 0.29], [-0.25, -0.84, 0.04], [0.31, 0.07, -0.77]]}, {"site": "F4", "mean": -1.04, "tensor": [[-1.49, -0.28, -0.22], [-0.33, -0.8, -0.05], [-0.25, -0.06, -0.84]]}]}, "ground_state": {"method": "r²SCAN+U", "program": "dft", "energy_above_hull_meV_per_atom": 0, "magnetic_order": "ferromagnetic", "kind_of_order_is_decided_in_this_method": false}, "notes_on_the_results": {"notes": ["The remaining notes are on the crystal's structure and ground state.", "The magnetic order is undecided, since the lowest states are too close to rank with confidence."]}, "run_times": {"this_property": ["HSE06 single point (24 atoms, 16 k-points, spin-polarised): 3.2 min on 16 vCPUs (AMD EPYC).", "HSE06 DFPT permittivity and Born charges with their ground state (24 atoms, 16 k-points, further k-points of its own for the field's response, spin-polarised): 4.1 min on 32 vCPUs (AMD EPYC).", "Together these used 3.0 vCPU-hours."]}}